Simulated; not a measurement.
{"formula": "SnSeS", "space_group": "P3m1", "property": "point defect", "of": {"defect": "Se on S's site"}, "method": {"name": "HSE06 supercell at one k-point, with the atoms held where r²SCAN+rVV10 left them after a search in PBEsol, and corrected for its size", "program": "VASP 6.6.1, with our DFT code for the band gap and the permittivities, and pydefect 0.10.1 for the correction", "known_error": "This sort of defect wasn't checked systematically, but donors' levels deeper than 0.1 eV were 0.3 eV from measured ones on average, and anion vacancies' 0.5 eV; it binds localised holes less deeply than our study in r²SCAN, by up to 2 eV in the widest gaps."}, "notes": ["Charges from +2 to −2 were calculated, in a supercell of 54 atoms whose images lie 11.2 Å apart. There, at one mean-value k-point, away from Γ, VASP relaxed 16 defect structures with PBEsol, and then, with r²SCAN+rVV10, the best at each charge that the defect held. A relaxation stops, often at its first step in the second functional, once it is predicted to gain under 4 meV more in the first or 8 meV in the second, and that gain is counted. One that runs out of steps may have up to 50 meV left. The size correction (after Kumagai and Oba) uses a static permittivity of 6.7 to 19.0 by axis.", "An electron that might trap itself beside it wasn't sought. Only the nearest neighbours are listed, so longer bonds may be left out.", "The remaining notes are on the crystal's structure and ground state.", "The gap in r²SCAN+rVV10 is typically 20 to 30% too narrow, by our tests.", "With spin–orbit coupling a gap in r²SCAN+rVV10 is usually too narrow, so it needn't be nearer the real one than the gap without."], "caution": "Some of these results are doubtful; see the notes after them.", "values": {"host_band_gap_eV": 1.62, "stable_charges": [2, 0], "further_charges_may_be_stable": true, "transition_levels": [{"charges": "+2/0", "above_valence_band_eV": 0.01, "below_conduction_band_eV": 1.61}]}, "structure": {"cell": {"a": 3.744, "c": 6.097}, "sites": [["Sn", "1a", 0, 0, 0], ["Se", "1b", "1/3", "2/3", 0.2611], ["S", "1c", "2/3", "1/3", 0.7624]], "relaxed_in": "r²SCAN+rVV10", "starting_structure": "a calculated one from the Materials Project"}, "ground_state": {"method": "r²SCAN+rVV10", "program": "our DFT code", "energy_above_hull_meV_per_atom": 14, "magnetic_order": "none"}, "notes_on_the_results": {"notes": ["VASP then ran HSE06 on three of the defect's structures and on the perfect cell, with the atoms held. Those are the states that were stable in r²SCAN or might become so, and the hybrid hasn't tested any other charge. The valence-band top is the perfect cell's highest level, moved by r²SCAN's step from its k-point to the true top, and the gap of 1.6 eV is HSE06's by our DFT code. These values leave out spin–orbit coupling, which narrows the ground state's gap by 0.12 eV.", "As the Fermi level rises through the gap, the defect's charge goes from +2 to 0. (+2/0) lies 0.01 eV above the valence-band top and 1.61 eV below the conduction-band bottom. It takes more than one electron at once, but there the charge +1 lies 0.07 eV higher, so near that a negative U isn't shown. No negative state was found to be stable in the gap.", "Counting from the valence-band top, the study from r²SCAN+rVV10's energies, in the same gap, has (+1/0) at 0.09 eV. That study's energy at a charge of +1 isn't plain r²SCAN's, whose self-interaction tends to spread a carrier. The trapped hole's energy is taken from its orbital, as calculated in the same structure without that carrier.", "At a charge of 0, it has 3 Sn at 2.71 Å, where S had 3 Sn at 2.60 Å. At a charge of +2, it has 1 S at 2.27 Å and 1 Sn at 2.77 Å, where S had 3 Sn at 2.60 Å (of which 2 Sn are now 2.81 to 3.69 Å away), and lies 0.8 Å off the site, and one S atom has moved 0.8 Å towards the defect's site.", "That near the valence-band top, and at so high a charge, (+2/0) may not lie in the gap at all, given the error of the correction for the cell's size.", "The remaining notes are on the crystal's structure and ground state.", "Another structure of this formula, one from OQMD in space group Pmn2_1, lies 9 meV per atom below the crystal."]}, "run_times": {"this_property": ["Our DFT code, r²SCAN single point, 2 runs (3 atoms): 6 s (144 k-points) and 11 s (600 k-points) on 4 vCPUs (AMD EPYC).", "Our DFT code, r²SCAN single point with band energies, 3 runs (3 atoms, 144 k-points): from 6 s (bands at 35 k-points) to 8 s (bands at 127 k-points) on 4 vCPUs (AMD EPYC), summing to 20 s.", "Our DFT code, HSE06 single point with band energies (3 atoms, 243 k-points, bands at 5 k-points): 41 s on 16 vCPUs (Intel Xeon).", "Our DFT code, r²SCAN single point with band energies (3 atoms, 288 k-points, bands at 4 k-points): 4 s on 4 vCPUs (Intel Xeon).", "Our DFT code, r²SCAN DFPT Γ-point phonons, permittivity and Born charges with their ground state (3 atoms, 243 k-points, further k-points of its own for the field's response): 44 s on 4 vCPUs (Intel Xeon).", "pydefect, finite-size charge corrections, 19 runs: 1 to 3 s each on 4 vCPUs, summing to 44 s.", "Its runs, timed or not, include those on the perfect crystal, and the semilocal search for the defect's structures."]}}